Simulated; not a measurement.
{"formula": "YAgO2", "space_group": "R-3m", "property": "band gap", "method": {"name": "HSE06, without phonons or spin–orbit coupling, but for the values that name the coupling", "program": "dft", "known_error": "In our tests on 80 compounds of Cu or Ag, HSE06 missed the measured gap by 0.35 eV on average, and was usually too narrow."}, "notes": ["HSE06's band edges were sought on its k-mesh, at points where the ground state's bands lie at or near their edges, and where its own levels pointed to a narrower gap. So a place that symmetry doesn't fix is usually taken from those bands, and is only rough.", "Coordinates of k are in the reciprocal axes of the conventional cell."], "structure": {"cell": {"a": 3.504, "c": 18.614}, "sites": [["Ag", "3a", 0, 0, 0], ["Y", "3b", 0, 0, 0.5], ["O", "6c", 0, 0, 0.1106]], "relaxed_in": "r²SCAN", "starting_structure": "a calculated one from the Open Quantum Materials Database"}, "values": {"band_gap_eV": 3.82, "gap_type": "indirect", "valence_top_at": "near k = (0.43, 0.14, 0.5)", "conduction_bottom_at": "Γ", "least_direct_gap_eV": 4.36, "least_direct_gap_at": "zone-boundary point k = (0.5, 0, 0.5)", "band_gap_with_spin_orbit_eV": 3.8}, "ground_state": {"method": "r²SCAN", "program": "dft", "energy_above_hull_meV_per_atom": 0, "band_gap_eV": 2.86, "magnetic_order": "none"}, "notes_on_the_results": {"notes": ["The gap with spin–orbit coupling is HSE06's, less the 0.02 eV that the coupling takes from the gap in r²SCAN on this structure."]}, "run_times": {"this_property": ["HSE06 single point with band energies (4 atoms, 196 k-points, bands at 3 k-points): 11 s on 16 vCPUs (AMD EPYC).", "r²SCAN+SOC single point with band energies (4 atoms, 196 k-points, with a search for the band edges over many further k-points): 12 s on 4 vCPUs (AMD EPYC).", "Together these used 3.7 vCPU-minutes.", "Of these, the runs added for a study of the band edges with spin–orbit coupling (methods run: r²SCAN+SOC) used 48 vCPU-seconds.", "A calculation may also rest on runs that weren't added for it."]}}